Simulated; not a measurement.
{"formula": "K2MoI2Cl4", "space_group": "C2/m", "property": "band gap", "method": {"name": "HSE06, without phonons or spin–orbit coupling", "program": "dft", "known_error": "In our one test on a magnet of a 4d or 5d metal HSE06's gap was about 2 eV wider than the measured one, and in 44 magnetic insulators of 3d metals it missed by 0.7 eV on average."}, "notes": ["Whether the gap is direct is judged in the zone of the magnetic cell, which is twice as large as the crystal's primitive cell and folds its bands.", "Spin–orbit coupling, which is left out, may narrow this gap.", "In our tests on 207 iodides, it took 0.2 eV off the gap in the median, and up to 0.5.", "An atomic sphere holds only a third to three quarters of a 4d or 5d ion's spin.", "The remaining notes are on the crystal's structure and ground state.", "r²SCAN+U+rVV10 can choose the wrong magnetic order, or give one to a crystal that really has none."], "caution": "The crystal's structure or ground state is in some doubt; see the notes after the results.", "values": {"band_gap_eV": 1.27, "gap_type": "direct", "least_direct_gap_eV": 1.27, "band_gap_with_spin_orbit_eV": null, "sizes_of_the_largest_moments_within_atomic_spheres_μB": {"Mo": 1.39}}, "structure": {"cell": {"a": 12.993, "b": 7.074, "c": 7.261, "beta": 123.14}, "sites": [["K", "4i", 0.2503, 0, 0.8045], ["Mo", "2a", 0, 0, 0], ["I", "4i", 0.2534, 0, 0.3221], ["Cl", "8j", 0.032, 0.2377, 0.8035]], "relaxed_in": "r²SCAN+U+rVV10 (U = 2.7 eV on Mo)", "starting_structure": "a calculated one from the Alexandria database"}, "ground_state": {"method": "r²SCAN+U+rVV10", "program": "dft", "energy_above_hull_meV_per_atom": 98, "band_gap_eV": 0.86, "band_gap_with_spin_orbit_eV": 0.74, "magnetic_order": "antiferromagnetic"}, "notes_on_the_results": {"notes": ["HSE06 with spin–orbit coupling isn't set up here for magnets. The change that the coupling makes in r²SCAN+U+rVV10 would leave a gap of 1.15 eV, but what it does to this partly filled shell there needn't hold in HSE06.", "The remaining notes are on the crystal's structure and ground state.", "The gap in r²SCAN+U+rVV10 may be too narrow, but a U on Mo or W can also open a gap in a crystal that is really a metal."]}, "run_times": {"this_property": ["HSE06 single point with band energies (18 atoms, 18 k-points, bands at 6 k-points, spin-polarised): 45 s on 16 vCPUs (AMD EPYC).", "HSE06 single point with band energies (18 atoms, 18 k-points, bands at 6 k-points, spin-polarised): 54 s on 32 vCPUs (Intel Xeon).", "PBEsol+U single point, 2 runs (18 atoms, 4 k-points, spin-polarised): 9 to 12 s each on 4 vCPUs (Intel Xeon).", "PBEsol+U search for the lowest filling of the orbitals (18 atoms, 4 k-points, spin-polarised, light settings): 87 s on 4 vCPUs (Intel Xeon).", "Together these used 48 vCPU-minutes."]}}